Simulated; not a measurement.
{"formula": "AgCdInSe3", "space_group": "Cm", "property": "point defect", "of": {"defect": "Ag on Cd's site"}, "method": {"name": "r²SCAN+rVV10 supercell at one k-point, searched from several starting structures in PBEsol, corrected for its size, and set against HSE06's band edges", "program": "VASP 6.6.1, with our DFT code for the band edges and the permittivity, and pydefect 0.10.1 for the correction", "known_error": "This sort of defect wasn't checked systematically, but donors' levels deeper than 0.1 eV were 0.4 eV from measured ones on average, and anion vacancies' 0.6 eV; formation energies were 0.5 eV off for Schottky and Frenkel pairs, nearly all in halides, and a like calculation of neutral oxygen vacancies was 0.8 eV off."}, "notes": ["Where Ag has a partly filled d or f shell, its levels are less sure, since r²SCAN misplaces such a shell.", "The remaining notes are on the crystal's structure and ground state.", "r²SCAN+rVV10 puts Cu's and Ag's filled d levels too high, so such a compound's gap is typically 0.6 to 1.1 eV too narrow, and can close."], "caution": "Some of these results are doubtful; see the notes after them.", "structure": {"cell": {"a": 14.222, "b": 4.262, "c": 6.125, "beta": 115.62}, "sites": [["Ag", "2a", 0, 0, 0], ["Cd", "2a", 0.3344, 0, 0.3319], ["In", "2a", 0.6626, 0, 0.6458], ["Se", "2a", 0.1652, 0, 0.9042], ["Se", "2a", 0.4988, 0, 0.2459], ["Se", "2a", 0.831, 0, 0.5826]], "relaxed_in": "r²SCAN+rVV10", "starting_structure": "a calculated one, made by putting other elements into a structure from the Materials Project or the Crystallography Open Database and relaxing it with the learned potential PET-OMat"}, "values": {"host_band_gap_eV": 0.74, "stable_charges": [0, -1], "transition_levels": [{"charges": "0/-1", "above_valence_band_eV": 0.23, "below_conduction_band_eV": 0.51}], "formation_energy_with_fermi_level_at_valence_band_top_eV": {"+1": 0.62, "0": 0.5, "-1": 0.73}, "formation_energy_with_fermi_level_in_mid_gap_eV": 0.36, "growth_for_these_energies": {"favours_the_defect": "most", "chemical_potentials_from_elements_at_0_K_eV": {"Ag": -0.16, "Cd": -1.4}, "in_equilibrium_with": ["the phases into which the crystal would decompose, in its place", "solid CdSe from the Materials Project", "solid AgSe₂ (structure by analogy)", "solid Ag₂Se from the Materials Project"]}, "opposite_growth": {"chemical_potentials_from_elements_at_0_K_eV": {"Ag": 0.0, "Cd": -1.01}, "in_equilibrium_with": ["the phases into which the crystal would decompose, in its place", "elemental Ag", "solid AgInSe₂ from the Materials Project", "solid CdIn₂Se₄ from the Materials Project"], "adds_to_formation_energy_eV": 0.23}, "unpaired_electrons": {"0": 1, "-1": 0}}, "ground_state": {"method": "r²SCAN+rVV10", "program": "our DFT code", "energy_above_hull_meV_per_atom": 14, "magnetic_order": "none"}, "notes_on_the_results": {"notes": ["Charges from +1 to −3 were calculated, in a supercell of 48 atoms whose images lie 10.5 Å apart. There, at one mean-value k-point, away from Γ, VASP relaxed 13 defect structures with PBEsol, and then, with r²SCAN+rVV10, the best at each charge that the defect held. A relaxation stops, often at its first step in the second functional, once it is predicted to gain under 4 meV more in the first or 8 meV in the second, and that gain is counted. One that runs out of steps may have up to 50 meV left. The size correction (after Kumagai and Oba) uses a static permittivity of 10.0 to 11.1 by axis, from our DFT code's perturbation theory with r²SCAN. That functional gives this crystal a direct gap of only 0.22 eV, so the permittivity is a rough one, from a coarse k-mesh that avoids the points of high symmetry.", "Aligned by the mean electrostatic potential, HSE06's valence-band top lies 0.35 eV below r²SCAN+rVV10's, and its conduction-band bottom 0.23 eV above r²SCAN+rVV10's, whose gap is 0.16 eV with the supercell's settings. Unless it is said below, a deep level stays put while those edges move, so its depth changes by that edge's shift.", "No positive state was found to be stable in the gap (though the crossing (+1/0) lies only 0.12 eV inside the valence band).", "At a charge of −1, it has 4 Se at 2.58 to 2.62 Å, where Cd had 4 Se at 2.61 to 2.68 Å. At a charge of 0, with one unpaired electron and 51% of the atoms' spin on three Se and three Ag, it has 4 Se at 2.55 to 2.63 Å, where Cd had 4 Se at 2.61 to 2.68 Å.", "These energies put the crystal 14 meV per atom above its competing phases of other formulas, which is within the functional's error, so it is taken as level with them, which narrows the chemical potentials' range or fixes them.", "The following capture's numbers are only for information, and aren't settled, since its level may in truth be shallow. At a charge of 0 the defect can capture an electron from the conduction-band bottom, which frees 0.51 eV. The atoms then move, by 1.0 amu^½ Å in mass-weighted distance, and give 0.08 eV to phonons, so the emission peaks at 0.42 eV. Of that relaxation, 0.06 eV is the correction for the cell's size, mostly for the ions' polarisation beyond it. The motion and its forces are only those within the cell. They relax too little within the cell for the phonons' energy to be told from noise, but by a classical estimate the band is 0.16 eV wide at half its height at 300 K. As it came, that energy is 24 meV, for a Huang–Rhys factor of 3.6, which is only for information. The two states' parabolas cross 0.53 eV up, which is the classical barrier to capture without light. Any error in HSE06's gap passes into these energies.", "These further numbers aren't settled. At a charge of 0 the search for a trapped hole found one that is bound by 0.20 eV, but only 15% of it lies on its leading atom. The distortion that traps the hole costs 0.09 eV, so that its light would peak at 0.45 eV.", "With the Fermi level less than 0.01 eV below the conduction-band bottom its energy is below zero, so it would form until it had pushed the Fermi level back.", "The depth of the level (0/−1) is nearly all the valence-band top's move to HSE06's and the size correction, so it may in truth be shallow. Only the nearest neighbours are listed, so longer bonds may be left out."]}, "run_times": {"this_property": ["Our DFT code, r²SCAN single point, 2 runs (6 atoms): 9 s (60 k-points) and 12 s (243 k-points) on 4 vCPUs.", "Our DFT code, r²SCAN single point with band energies, 4 runs (6 atoms, 135 k-points): from 10 s (bands at 5 k-points) to 32 s (bands at 205 k-points) on 4 vCPUs, summing to 80 s.", "Our DFT code, HSE06 single point with band energies, 2 runs (6 atoms, 135 k-points): 2.5 min (bands at 1 k-point) and 3.6 min (bands at 5 k-points) on 16 vCPUs (AMD EPYC).", "Our DFT code, HSE06 single point (6 atoms, 135 k-points): 2.6 min on 16 vCPUs (AMD EPYC).", "Our DFT code, r²SCAN DFPT permittivity and Born charges with their ground state (6 atoms, 48 k-points): 3.6 min on 4 vCPUs (AMD EPYC).", "Our DFT code, r²SCAN DFPT Γ-point phonons with their ground state (6 atoms, 48 k-points): 4.3 min on 16 vCPUs (AMD EPYC).", "pydefect, finite-size charge corrections, 21 runs: 2 to 3 s each on 4 vCPUs, summing to 50 s.", "Its runs, timed or not, include those on the perfect crystal, and any on an element, but not those behind its hull of competing phases."]}}